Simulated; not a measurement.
{"formula": "GaAs", "space_group": "F-43m", "property": "relaxed structure and ground state", "method": {"name": "PBEsol", "program": "VASP 6.6.1", "in_general": "The crystal is relaxed with density functional theory in VASP, a plane-wave PAW code, using PBEsol, a GGA functional, with spin. DFT starts from a learned potential's guess (PET-MAD or PET-OMat) where that lies near the starting structure, and from the starting structure too where the guess goes far. A few collinear magnetic orders are tried wherever a moment survives, and the relaxation keeps the starting symmetry unless such an order lowers it. All this is at 0 K, for perfectly ordered crystals, without zero-point energy, spin–orbit coupling, a Hubbard U or long-range dispersion forces. VASP gives the energies, forces and stresses, and our own optimiser moves the atoms and the cell, with the stress corrected for the finite cutoff."}, "values": {"volume_Å3_per_atom": 22.68, "density_g_per_cm3": 5.29, "formation_energy_eV_per_atom": -0.318, "band_gap_eV": 0.42, "least_direct_gap_eV": 0.42, "magnetic_order": "none"}, "structure": {"cell": {"a": 5.661}, "sites": [["Ga", "4a", 0, 0, 0], ["As", "4c", 0.25, 0.25, 0.25]], "relaxed_in": "PBEsol", "starting_structure": "a measured one from the Crystallography Open Database", "before_relaxation": {"space_group": "F-43m", "cell": {"a": 5.654}, "sites": [["Ga", "4a", 0, 0, 0], ["As", "4c", 0.25, 0.25, 0.25]]}}, "measured": ["Measured at an unlisted temperature: a = 5.654 Å (Wyckoff, Crystal Structures, volume 1, 1963; COD 9008845). The relaxed volume is 0.4% larger."], "notes_on_the_results": {"notes": ["Relaxed GaAs: space group F-43m, 2 atoms in the primitive cell, 22.68 Å³ per atom, 5.29 g/cm³", "Neighbours: Ga has 4 As at 2.45 Å [GaAs₄ tetrahedron]. As has 4 Ga at 2.45 Å.", "Formation energy: −0.318 eV per atom, from α-Ga (space group Cmce) and grey As (space group R-3m).", "Magnetism: no moments survive from a start with parallel spins.", "Band gap (PBEsol): 0.42 eV, direct, at Γ."]}, "run_times": {"this_calculation": ["VASP, PBEsol single point, 2 runs (2 atoms): 10 s (432 k-points) and 23 s (5×5×5 k-mesh, spin-polarised, light settings) on 16 vCPUs (AMD EPYC).", "The learned potential PET-OMat, finite-difference Hessian to precondition DFT's relaxation (2 atoms): 9 s on 4 vCPUs (AMD EPYC).", "VASP, PBEsol relaxation (2 atoms, 6×6×6 k-mesh, 3 steps): 12 s on 16 vCPUs (AMD EPYC).", "VASP, PBEsol single point with band energies (2 atoms, 432 k-points, bands at 116 k-points): 13 s on 16 vCPUs (AMD EPYC).", "Together these used 16 vCPU-minutes."]}}